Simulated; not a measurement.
{"formula": "Ta5Ru3", "space_group": "Cmmm", "property": "optical response and colour of a metal", "method": {"name": "r²SCAN", "program": "dft", "known_error": "In our tests on 21 metals, its reflectance near 633 nm missed the measured one by 4 percentage points in the median, but by 19 to 28 in copper, TiN and AuAl₂, and in an earlier test by 38 in VN."}, "notes": ["The spectrum is that of independent particles, without local fields or spin–orbit coupling. The free electrons' damping isn't calculated, but taken as 0.1 eV. The transitions between bands are smeared by 0.1 eV, and their lifetimes, which would smooth peaks and dips, are left out.", "A reflectance is a flat surface's at normal incidence, and the colour is that of its mirror reflection in daylight. They and ε are means over polarisations. The film is free-standing and has that mean ε, and the sunlight is AM1.5G. The sphere is far smaller than the wavelength, and a value for a range is a mean over photon energy.", "The lowest plasmon is taken as the first energy at which ε₁ rises through zero with an ε₂ under 2, or under 5 if that zero is sharp. The strongest peak of energy loss can lie far higher. Over 8 eV ε₁ often grazes zero, so the plasmon can be many eV wide, and another zero could have counted. Its energy hasn't been tested against measurement."], "values": {"unscreened_plasma_energy_of_free_electrons_eV": 3.9, "least_unscreened_plasma_energy_over_polarisations_eV": 3.29, "polarisation_of_plasmon_and_onset": "along a", "lowest_plasmon_eV": 16.14, "interband_onset_eV": null, "reflectance_percent": {"450 nm": 60, "550 nm": 62, "633 nm": 63, "650 nm": 63}, "permittivity_at_633_nm": {"ε1": 3.7, "ε2": 40}, "interband_ε2": {"0.5 eV": 60, "0.75 eV": 45, "1 eV": 40, "1.25 eV": 36, "1.5 eV": 42, "2 eV": 39, "3 eV": 24, "5 eV": 14}, "colour_CIELAB": {"L*": 83, "a*": 0, "b*": 2, "C*": 2}, "sunlight_absorbed_by_an_opaque_piece_percent": 38, "daylight_through_a_10_nm_film_percent": 12, "width_of_hyperbolic_range_eV": 0.0, "absorption_of_a_small_sphere_in_water_um2_per_um3": {"400 to 700 nm": 8.7, "700 to 1350 nm": 2.9}, "mean_interband_ε2_from_800_to_2500_nm": 42}, "structure": {"cell": {"a": 6.387, "b": 8.987, "c": 4.5}, "sites": [["Ta", "2a", 0, 0, 0], ["Ta", "4e", 0.25, 0.25, 0], ["Ta", "4h", 0.2508, 0, 0.5], ["Ru", "2b", 0.5, 0, 0], ["Ru", "4j", 0, 0.2552, 0.5]], "relaxed_in": "r²SCAN", "starting_structure": "a calculated one from the Alexandria database"}, "ground_state": {"method": "r²SCAN", "program": "dft", "energy_above_hull_meV_per_atom": 14, "magnetic_order": "none"}, "notes_on_the_results": {"notes": ["The free electrons' plasma energy is 3.90 eV (4.2 along a, 4.1 along b and 3.3 along c). The plasmon is given for light polarised along a, where the crystal conducts best. That polarisation's ε₁ first rises through zero at 0.77 eV, but with an ε₂ of 48 that is too damped to count as a plasmon. The lowest zero that is sharp, or has little loss, is the plasmon at 16.14 eV.", "For light polarised along a, the ε₂ of the transitions between bands is already over 1 at 0.3 eV, the lowest energy that is looked at, so no onset is given. A clear window, in which it stays under 1 just above the plasmon, is looked for only where the plasmon lies under 5 eV.", "At 633 nm, depending on the polarisation, it reflects 61% along a, 64% along b and 65% along c, a contrast of 4 points.", "The absorption of a small sphere of it in water has no strong, clear peak between 0.5 and 5 eV, but rises to 37 μm² per μm³ by 5 eV. The sphere's plasmon needs ε₁ near −3.5 and a small ε₂.", "From 2.01 eV to 2.37 eV, ε₁ is negative for one polarisation and positive for another, and that is the widest of several such stretches. But to count as hyperbolic it has to be larger in size than ε₂ in both, and no such range is 0.05 eV wide. Within that stretch it comes nearest at 2.24 eV, where ε is 2.9 + 34i along a, −1.6 + 32i along b and −0.42 + 36i along c."]}, "run_times": {"this_property": ["r²SCAN single point with independent-particle optics (8 atoms, 480 k-points, 80 empty bands): 32 min on 4 vCPUs (AMD EPYC)."]}}